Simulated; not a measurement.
{"formula": "MgGa2S4", "space_group": "C2/c", "property": "surface energy and band edges", "of": {"face": "(1 1 0)", "termination": "S (out of GaS), with Ga (out of GaS) at 0.71 Å, S (out of GaS) at 0.99 Å, Ga (out of GaS) at 1.78 Å and S at 1.91 Å beneath it as cut"}, "method": {"name": "r²SCAN on a slab, with HSE06 for the band edges that are marked so", "program": "our DFT code", "known_error": "In our tests on ten faces, ionisation energies were on average 0.4 eV off in HSE06 and 0.8 in r²SCAN, and up to 1.1 and 1.7 too low (MgO), and seven faces' affinities 0.3 and 0.4 eV off on average, and up to 0.9 and 1.2; the surface energy is untested."}, "notes": ["The cut isn't flat, but goes round some atoms.", "The cut breaks 2.4 Ga–S (2.30 Å) and 2.4 Mg–S (2.60 Å) bonds per nm², for the two new faces together.", "The slab is bare and stoichiometric. A learned potential (PET-OMat) chose its cut and starting positions, from which r²SCAN relaxed it, with its middle held. A reconstruction may have been missed.", "The remaining notes are on the crystal's structure and ground state.", "The gap in r²SCAN is typically 20 to 30% too narrow, by our tests."], "caution": "The crystal's structure or ground state is in some doubt; see the notes after the results.", "structure": {"cell": {"a": 12.861, "b": 22.63, "c": 6.411, "beta": 108.52}, "sites": [["Mg", "4e", 0, 0.044, 0.25], ["Mg", "4e", 0, 0.2188, 0.25], ["Mg", "4e", 0, 0.8699, 0.25], ["Ga", "8f", 0.1859, 0.2996, 0.8546], ["Ga", "8f", 0.2107, 0.3748, 0.3838], ["Ga", "8f", 0.215, 0.4597, 0.8849], ["S", "8f", 0.1061, 0.0442, 0.9802], ["S", "8f", 0.1078, 0.1325, 0.4803], ["S", "8f", 0.117, 0.3025, 0.4894], ["S", "8f", 0.1281, 0.217, 0.9959], ["S", "8f", 0.13, 0.3821, 0.0029], ["S", "8f", 0.1384, 0.4594, 0.5022]], "relaxed_in": "r²SCAN", "starting_structure": "a calculated one from the Materials Project", "slab": {"atoms": 84, "thickness_A": 21.5, "surface_cell": {"a": 6.41, "b": 13.01, "gamma": 81.0}}}, "values": {"surface_energy_J_per_m2": 0.27, "ionisation_energy_eV": 6.41, "electron_affinity_eV": 3.76, "ionisation_energy_hse06_eV": 6.8, "electron_affinity_hse06_eV": 3.59, "gap_at_face_eV": 2.65, "tensile_surface_stress_averaged_over_directions_N_per_m": 0.4, "outer_atoms_move_out_from_slab_middle_A": {"S": -0.08}}, "ground_state": {"method": "r²SCAN", "program": "our DFT code", "energy_above_hull_meV_per_atom": 0, "magnetic_order": "none"}, "notes_on_the_results": {"notes": ["The remaining notes are on the crystal's structure and ground state.", "Only estimates put some other structures of this formula higher, so one may still be lower. They rest partly on a stored DFT result in ABINIT's r²SCAN, shifted by a fit to the scale of our DFT code's r²SCAN, and partly on a structure that a learned potential relaxed, and DFT didn't."]}, "run_times": {"this_property": ["The learned potential PET-OMat, first guess at the structure, which DFT may not use (42 atoms): 8 s on 4 vCPUs (AMD EPYC).", "The learned potential PET-OMat, screening and relaxations of candidate slabs, 4 runs: from 2.3 min (at most 128 atoms, 1 face) to 13 min (at most 128 atoms, 14 faces) on 16 vCPUs (AMD EPYC), summing to 26 min.", "Our DFT code, r²SCAN relaxation in a fixed cell, 8 runs (cell with vacuum): from 19 s (42 atoms, 6 k-points, 5 steps) to 86 s (126 atoms, 3 k-points, 6 steps) on 16 vCPUs, summing to 5.4 min.", "Our DFT code, r²SCAN single point, 12 runs: from 10 s (42 atoms, 16 k-points) to 65 s (126 atoms, 4 k-points, cell with vacuum) on 16 vCPUs (AMD EPYC), summing to 4.8 min.", "Our DFT code, r²SCAN single point, 3 runs (42 atoms, 2 k-points, cell with vacuum): 11 to 17 s each on 4 vCPUs (AMD EPYC), summing to 45 s.", "Our DFT code, r²SCAN single point with band energies, 5 runs: from 12 s (42 atoms, 12 k-points, bands at 1 k-point) to 2.6 min (126 atoms, 4 k-points, bands at 10 k-points, cell with vacuum) on 16 vCPUs, summing to 6.6 min.", "Our DFT code, r²SCAN single point with band energies (42 atoms, 10 k-points, bands at 1 k-point): 22 s on 4 vCPUs (AMD EPYC).", "Our DFT code, HSE06 single point with band energies (42 atoms, 10 k-points, bands at 2 k-points): 30 s on 32 vCPUs (AMD EPYC).", "Our DFT code, HSE06 single point, 4 runs (2 k-points, cell with vacuum): from 27 s (42 atoms) to 99 s (84 atoms) on 16 vCPUs, summing to 3.2 min.", "Together these used 13 vCPU-hours.", "These runs were for 4 cuts of its faces together."]}}